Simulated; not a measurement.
{"formula": "BaAgScS3", "space_group": "Pnma", "property": "point defect", "of": {"defect": "K on Ba's site"}, "method": {"name": "HSE06 supercell at one k-point, with the atoms held where r²SCAN left them after a search in PBEsol, and corrected for its size", "program": "VASP 6.6.1, with our DFT code for the band gap and the permittivities, and pydefect 0.10.1 for the correction"}, "notes": ["Charges from +1 to −1 were calculated, in a supercell of 72 atoms whose images lie 10.1 Å apart. There, at one mean-value k-point, away from Γ, VASP relaxed ten defect structures with PBEsol, and then, with r²SCAN, the best at each charge that the defect held. A relaxation stops, often at its first step in the second functional, once it is predicted to gain under 4 meV more in the first or 8 meV in the second, and that gain is counted. One that runs out of steps may have up to 50 meV left. The size correction (after Kumagai and Oba) uses a static permittivity of 13 to 20 by axis.", "Only the nearest neighbours are listed, so longer bonds may be left out.", "The remaining notes are on the crystal's structure and ground state.", "r²SCAN puts Cu's and Ag's filled d levels too high, so such a compound's gap is typically 0.6 to 1.1 eV too narrow, and can close."], "caution": "Some of these results are doubtful; see the notes after them.", "structure": {"cell": {"a": 13.721, "b": 4.006, "c": 10.132}, "sites": [["Ag", "4c", 0.0047, 0.25, 0.0959], ["Ba", "4c", 0.2651, 0.25, 0.5464], ["Sc", "4c", 0.4837, 0.25, 0.838], ["S", "4c", 0.1073, 0.25, 0.8612], ["S", "4c", 0.136, 0.25, 0.2666], ["S", "4c", 0.4097, 0.25, 0.0684]], "relaxed_in": "r²SCAN", "starting_structure": "a calculated one from the Open Quantum Materials Database"}, "values": {"host_band_gap_eV": 1.88, "stable_charges": [0, -1], "transition_levels": [{"charges": "0/-1", "above_valence_band_eV": null, "below_conduction_band_eV": null}]}, "ground_state": {"method": "r²SCAN", "program": "our DFT code", "energy_above_hull_meV_per_atom": 22, "magnetic_order": "none"}, "notes_on_the_results": {"notes": ["VASP then ran HSE06 on two of the defect's structures and on the perfect cell, with the atoms held. Those are the states that were stable in r²SCAN or might become so, and the hybrid hasn't tested any other charge. The valence-band top is the perfect cell's highest level, moved by r²SCAN's step from its k-point to the true top, and the gap of 1.9 eV is HSE06's by our DFT code.", "A carrier is widely spread in the hybrid. In so small a cell its exchange with itself and the size correction then make its level too deep, so that isn't settled. In our tests such acceptors came out 0.15 to 0.35 eV deeper than measured.", "As the Fermi level rises through the gap, the defect's charge goes from 0 to −1. (0/−1) isn't settled, and came out 0.07 eV above the valence-band top and 1.81 eV below the conduction-band bottom. No positive state was found to be stable in the gap.", "Counting from the valence-band top, the study from r²SCAN's energies, in the same gap, has (0/−1) shallow, about 0.035 eV from the valence-band top by a hydrogen-like model.", "At a charge of −1, it has 7 S at 3.17 to 3.38 Å and 3 Ag at 3.59 to 3.76 Å, where Ba had 7 S at 3.13 to 3.34 Å and 3 Ag at 3.59 to 3.77 Å. At a charge of 0, with one unpaired electron and 65% of the atoms' spin on six S and one Ag, it has 7 S at 3.15 to 3.39 Å and 3 Ag at 3.60 to 3.79 Å, where Ba had 7 S at 3.13 to 3.34 Å and 3 Ag at 3.59 to 3.77 Å.", "At a charge of 0 a carrier has a wide orbital, which in so small a cell gains up to 0.08 eV too much by exchange with itself, so it may be bound that much less."], "on_the_method": {"known_error": "Only two deep acceptors' levels were checked, which were 0.06 and 0.13 eV deeper than measured."}}, "run_times": {"this_property": ["Our DFT code, r²SCAN single point (24 atoms, 20 k-points): 15 s on 4 vCPUs (Intel Xeon).", "Our DFT code, HSE06 single point (24 atoms, 32 k-points): 2.3 min on 32 vCPUs (Intel Xeon).", "Our DFT code, r²SCAN single point with band energies (24 atoms, 63 k-points, bands at 4 k-points): 12 s on 16 vCPUs (Intel Xeon).", "Our DFT code, r²SCAN DFPT Γ-point phonons, permittivity and Born charges with their ground state (24 atoms, 48 k-points, further k-points of its own for the field's response): 4.8 min on 16 vCPUs (Intel Xeon).", "pydefect, finite-size charge corrections, 13 runs: 2 to 3 s each on 4 vCPUs, summing to 28 s.", "Its runs, timed or not, include those on the perfect crystal, and the semilocal search for the defect's structures."]}}